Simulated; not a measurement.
{"formula": "NbWIr6", "space_group": "P4/mmm", "property": "Mössbauer parameters", "of": {"nucleus": "193Ir"}, "method": {"name": "r²SCAN", "program": "dft", "known_error": "These runs use's own PAW data, which differ from the ground state's."}, "notes": ["Spin–orbit coupling is left out, which can move the gradients at and beside W and Ir. In our tests it moved some heavy elements' by next to nothing, and Bi's in Bi₂Se₃ by over half.", "Where the asymmetry is near 1, the signs and Vzz's axis say little."], "caution": "Some of these results are doubtful; see the notes after them.", "structure": {"cell": {"a": 5.496, "c": 3.883}, "sites": [["Nb", "1a", 0, 0, 0], ["W", "1c", 0.5, 0.5, 0], ["Ir", "2f", 0, 0.5, 0], ["Ir", "4k", 0.2536, 0.2536, 0.5]], "relaxed_in": "r²SCAN", "starting_structure": "a calculated one from the Alexandria database"}, "values": {"sites": {"Ir1": {"isomer_shift_mm_per_s": 0.45, "quadrupole_splitting_mm_per_s": 0.27, "Vzz_1e21_V_per_m2": 1.57, "asymmetry": 0.87, "Vzz_axis": "at right angles to c (towards a neighbouring Nb)"}, "Ir2": {"isomer_shift_mm_per_s": 0.45, "quadrupole_splitting_mm_per_s": 0.05, "Vzz_1e21_V_per_m2": 0.29, "asymmetry": 0.33, "Vzz_axis": "at right angles to c"}}, "mean_isomer_shift_mm_per_s": 0.45}, "ground_state": {"method": "r²SCAN", "program": "dft", "energy_above_hull_meV_per_atom": 31, "magnetic_order": "none"}, "notes_on_the_results": {"notes": ["The parameters are for atoms at rest. Velocities are for the γ ray of 73 keV. The splitting has the sign of eQVzz, for the ground level's tabulated quadrupole moment Q of +751 mb (Stone, IAEA, INDC(NDS)-0833, 2021). A site's number counts its element's sites in the structure's order.", "At Ir2, a coarser mesh of k-points changes the quadrupole splitting by 0.01 mm/s.", "By Löwdin's projections in the DFT code, Ir1's d orbitals hold 7.89 electrons, and dxy + dx²−y² − (dxz + dyz)/2 − dz² is −0.04, with z along the axis of Vzz; Ir2's d orbitals hold 7.89 electrons, and dxy + dx²−y² − (dxz + dyz)/2 − dz² is +0.02, with z along the axis of Vzz. These counts move charge from anions to cations, so they compare only between sites with like neighbours, and to about 0.03 electron. A positive imbalance makes Vzz more positive, but uneven p orbitals, which aren't counted, often outweigh it.", "The isomer shift is against Ir metal, from the density at the nucleus by a straight line that is fitted to the measured shifts of 7 sites. So few sites make the known error itself unsure, and five of them are complex ions, which we calculated in salts of our own choice."]}, "run_times": {"this_property": ["r²SCAN single point with electric field gradients (8 atoms, 3,328 k-points): 47 s on 4 vCPUs (Intel Xeon).", "r²SCAN single point with electric field gradients on a coarser k-mesh as a check (8 atoms, 1,568 k-points): 59 s on 4 vCPUs (Intel Xeon).", "r²SCAN single point (8 atoms, 784 k-points): 22 s on 4 vCPUs (AMD EPYC).", "Together these used 8.5 vCPU-minutes."]}}